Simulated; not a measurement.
{"formula": "C6H16Cl4N2O4Pd", "space_group": "P-1", "property": "Bader charges", "method": {"name": "r²SCAN+rVV10, with Bader's analysis of the density", "program": "our DFT code", "known_error": "In our tests on over 100 crystals, our DFT code's and VASP's mean charges of an element differed by 0.01 e in the median, and by about 0.3 e at most, in perchlorates, where our DFT code's match a calculation with all the electrons."}, "notes": ["Sites are numbered by element in the order of the structure's list, and are given only where an element's atoms differ by 0.05 e or more.", "A Bader charge is not an oxidation state: in a salt it's usually smaller, and in an alloy it also counts how the atoms share the space.", "Our own script averages the atoms' charges, and gives any maximum of the density on a bond between two like atoms of a non-metal or metalloid to those atoms.", "The remaining notes are on the crystal's structure and ground state.", "In a crystal of molecules, the gap in r²SCAN+rVV10 was typically 35 to 45% narrower than by G₀W₀ in our tests."], "values": {"mean_charges_e": {"N": -1.13, "H": 0.3, "Pd": 0.67, "C": 0.67, "O": -1.24, "Cl": -0.57}, "charges_of_unlike_sites_e": {"H1": 0.66, "H2": 0.12, "H3": 0.49, "H4": 0.07, "H5": 0.48, "H6": 0.49, "H7": 0.05, "H8": 0.05, "C1": 1.71, "C2": 0.32, "C3": -0.02}, "mean_basin_volumes_Å3": {"N": 11.8, "H": 4.5, "Pd": 20.5, "C": 7.1, "O": 16.8, "Cl": 30.8}}, "structure": {"cell": {"a": 6.373, "b": 7.295, "c": 8.471, "alpha": 80.38, "beta": 84.49, "gamma": 68.14}, "sites": [["N", "2i", 0.3285, 0.2616, 0.1469], ["H", "2i", 0.1017, 0.847, 0.4534], ["H", "2i", 0.0858, 0.4791, 0.2695], ["H", "2i", 0.2129, 0.2658, 0.0683], ["H", "2i", 0.3169, 0.3779, 0.5205], ["H", "2i", 0.4169, 0.3485, 0.0921], ["H", "2i", 0.4452, 0.1171, 0.1677], ["H", "2i", 0.4601, 0.4556, 0.3479], ["H", "2i", 0.4666, 0.8023, 0.5798], ["Pd", "1a", 0, 0, 0], ["C", "2i", 0.1144, 0.1853, 0.3832], ["C", "2i", 0.2176, 0.3327, 0.2988], ["C", "2i", 0.3938, 0.3414, 0.404], ["O", "2i", 0.0508, 0.7388, 0.5164], ["O", "2i", 0.1935, 0.0096, 0.3613], ["Cl", "2i", 0.1911, 0.6842, 0.9298], ["Cl", "2i", 0.2264, 0.1301, 0.8212]], "relaxed_in": "r²SCAN+rVV10", "starting_structure": "a measured one from the Crystallography Open Database"}, "ground_state": {"method": "r²SCAN+rVV10", "program": "our DFT code", "energy_above_hull_meV_per_atom": 107, "magnetic_order": "none"}, "notes_on_the_results": {"notes": ["The basins leave out 3% of the cell, where the density is under 0.001 electrons per bohr³.", "The remaining notes are on the crystal's structure and ground state.", "Its volume ends 6% smaller than in the measured structure from which it began. The calculation leaves out thermal and zero-point expansion."]}, "run_times": {"this_property": ["Our DFT code, r²SCAN+rVV10 single point with Bader charges (33 atoms, 120 k-points): 22 s on 16 vCPUs (AMD EPYC)."]}}